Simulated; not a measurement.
{"formula": "CsRb2Ca2F7", "space_group": "I4/mmm", "property": "relaxed structure and formation energy", "method": {"name": "r²SCAN", "program": "dft", "known_error": "On oxides and halides in our tests, it missed measured formation enthalpies by 0.07 eV per atom and volumes by 1% on average. Its competing phases and elements may have used any of our builds. Put on one zero, their energies agreed within 0.13 meV per atom in nine of ten, but about one magnetic run in fifty ended in another state."}, "notes": ["A learned potential took the relaxation's first steps, and DFT finished it. No distortion of lower symmetry was looked for, except any that an order of spins or orbitals brings, so the crystal may be unstable against one.", "The hull is built from a list of measured and predicted phases of these elements, in the same method. Most of those were relaxed by a learned potential and then loosely by DFT, which in a few left the potential's cell as it was.", "A label such as F1 counts that element's sites, in the structure's order.", "The formation energy is relative to bcc Cs, bcc Rb, fcc Ca and F₂ molecules.", "Our list of phases has no other structure of this formula, so none was compared.", "The gap of a halide in r²SCAN is typically 25 to 35% too narrow, by our tests."], "values": {"formation_energy_eV_per_atom": -3.583, "energy_above_hull_meV_per_atom": 4, "cohesive_energy_eV_per_atom": 4.62, "band_gap_eV": 7.01, "gap_is_direct": false, "least_direct_gap_eV": 7.08, "density_g_per_cm3": 3.73, "volume_Å3_per_atom": 19.18, "magnetic_order": "none", "dimensions_of_bonding": 3, "is_polar": false, "nearest_neighbours_Å": {"Ca–F": 2.22, "Rb–F": 2.72, "Cs–F": 3.16}, "neighbours": {"Cs": "12 F (4 at 3.16 and 8 at 3.20 Å) [CsF₁₂ cuboctahedron]", "Rb": "9 F (1 at 2.72, 4 at 3.01 and 4 at 3.17 Å)", "Ca": "6 F (1 at 2.22, 4 at 2.23 and 1 at 2.28 Å) [CaF₆ octahedron]", "F1": "2 Ca at 2.28 Å (180° apart) and 4 Cs at 3.16 Å", "F2": "1 Ca at 2.22 Å and 5 Rb (1 at 2.72 and 4 at 3.17 Å)", "F3": "2 Ca at 2.23 Å (180° apart), 2 Rb at 3.01 Å and 2 Cs at 3.20 Å"}, "shortest_distances_of_other_pairs_Å": {"Rb–Ca": 3.75, "Cs–Ca": 3.9}, "lowest_mixture_of_other_formulas": [{"formula": "CsCaF3", "space_group": "Pm-3m", "share_of_atoms": 0.417, "formation_energy_eV_per_atom": -3.74, "structure_is_from": "the Materials Project"}, {"formula": "RbCaF3", "space_group": "Pm-3m", "share_of_atoms": 0.417, "formation_energy_eV_per_atom": -3.72, "structure_is_from": "the Materials Project"}, {"formula": "RbF", "space_group": "Fm-3m", "share_of_atoms": 0.167, "formation_energy_eV_per_atom": -2.87, "structure_is_from": "the Materials Project"}], "energy_above_that_mixture_meV_per_atom": 4}, "structure": {"cell": {"a": 4.469, "c": 23.048}, "sites": [["Cs", "2a", 0, 0, 0], ["Rb", "4e", 0, 0, 0.1869], ["Ca", "4e", 0, 0, 0.4009], ["F", "2b", 0, 0, 0.5], ["F", "4e", 0, 0, 0.3047], ["F", "8g", 0, 0.5, 0.0992]], "relaxed_in": "r²SCAN", "before_relaxation": {"source": "a calculated one from the Alexandria database", "space_group": "I4/mmm", "cell": {"a": 4.533, "c": 23.377}, "sites": [["Cs", "2a", 0, 0, 0], ["Rb", "4e", 0, 0, 0.1874], ["Ca", "4e", 0, 0, 0.401], ["F", "2b", 0, 0, 0.5], ["F", "4e", 0, 0, 0.3047], ["F", "8g", 0, 0.5, 0.0995]]}}, "notes_on_the_results": {"notes": ["Through its 6 F, Ca shares corners with 5 Ca (Ca–F–Ca 180°). That count leaves out Cs and Rb.", "No moments survive from a start with parallel spins.", "The band gap is indirect, from the zone-boundary point k = (0.5, 0.5, 0) to Γ. The least direct gap lies at Γ. Here k is in the reciprocal axes of the conventional cell."]}, "run_times": {"relaxation_and_ground_state": ["The learned potential PET-MAD, first guess at the structure, which DFT may not use (12 atoms): 8 s on 4 vCPUs (Intel Xeon).", "r²SCAN single point, 2 runs (12 atoms): 7 s (49 k-points, spin-polarised) and 8 s (243 k-points) on 4 vCPUs (AMD EPYC).", "r²SCAN relaxation (12 atoms, 49 k-points, 3 steps): 8 s on 4 vCPUs (AMD EPYC).", "r²SCAN single point with band energies, 2 runs (12 atoms, 49 k-points): 6 s (bands at 14 k-points) and 12 s (bands at 50 k-points) on 4 vCPUs (AMD EPYC).", "Together these used 3.3 vCPU-minutes."]}}